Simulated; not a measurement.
{"fragment": "C2H5", "formula": "C2H5", "face": "C49-TiSi₂(021)", "about": "Part of a network of reactions for the thermal atomic layer deposition of TiSi2 on itself. The slab was cut from the crystal at rev-vdW-DF2's lattice (a = 3.537, b = 13.585, c = 3.572 Å), and is 8.6 Å thick, with its lowest 56% of atoms held and Si outermost. In rev-vdW-DF2 it had the lowest surface energy, by only 0.1%, of 34 endings of 9 low-index faces that aren't polar, each in its smallest cell, at chemical potentials midway between those of the film's equilibria with its two neighbouring solids. In rev-vdW-DF2's tests of this slab with Cl, CO and an adatom, a finer k-mesh than the energies' moved an energy of adsorption by up to 0.010 eV (0.7%), a wider cell (where the site was the same) by 0.01 eV (0.8%), and more held layers by 0.04 eV (3.3%), where the percentages are of those energies' mean size. By rev-vdW-DF2's static energies this ending would take up more Si even at the film's Si-poor limit, so a lone fragment here binds to a face that would probably be partly covered. The solid TiSi2 of a cycle's reactions is the usual form, against which this one's static energy is -0.015 eV an atom in rev-vdW-DF2. The film is taken to be this form of the crystal, though it may grow in another, or be amorphous.", "method": "Plane-wave PAW DFT. rev-vdW-DF2 made the structures and vibrations, from starts that learned potentials proposed, and r²SCAN+rVV10, optB88-vdW and RPBE are single points on those structures. optB88-vdW is close kin to rev-vdW-DF2, so their agreement shows little, and RPBE has no dispersion, so it binds large fragments too weakly. A star marks what is adsorbed. Each fragment is alone in its cell on a clean face, where a film that grows is crowded and rough. Energies are electronic, with no zero-point energy unless they say so. The slab is Ti30Si60, with its lowest 50 atoms held, in a cell of 1.36 nm² by 25 Å, with a dipole correction. Its k-mesh is 2×2 shifted for structures and 3×3 for energies, which are extrapolated from a Gaussian smearing of 0.2 eV. Each energy had a search for lower electronic states. rev-vdW-DF2's also tested for a magnet, and the other methods have spin only where it found one. Free molecules and solids were relaxed in rev-vdW-DF2 too, in cells and meshes of their own, and each method has one cutoff for them and the slab. Atoms count as bonded within 1.22 times the sum of their covalent radii plus 0.1 Å, and hollows of different stacking aren't told apart. Wavenumbers are with the slab held still, so by the reduced mass the stretch of a bond to one of its atoms is too low, by up to about half where that atom is much the lighter.", "search": "The learned potential PET-MAD relaxed 40 starts, which were made by docking it at random sites. It then tried 16 changes to the lowest. Another learned potential relaxed 96 more starts. DFT relaxed 4 of the proposed structures.", "known_errors": ["Against 9 binding energies of H, O and small molecules on Ru, Rh and Ir, derived from measurements, the mean absolute error was 0.33 eV (29% of the mean size) in rev-vdW-DF2, 0.49 (43%) in r²SCAN+rVV10, 0.33 (29%) in optB88-vdW and 0.29 (25%) in RPBE. In rev-vdW-DF2, all of them were too strong. RPBE's error is mostly that of NH₃ and two alkanes, which it binds too weakly or not at all. In rev-vdW-DF2, 7 differences between them of over 0.2 eV (0.61 on average) were 25% off, and 100% had the right sign. So rev-vdW-DF2 missed our pass mark (0.2 eV and 25%, with differences under 50% off and 85% right in sign). Trends between faces are barely tested. No measured case had a halogen, a precursor or a large ligand, or was on Mo or a compound.", "A random 75 early fragments were searched again, about three times as hard and from another seed. In rev-vdW-DF2 that found a state over 0.1 eV lower (3% of a mean formation energy) in 6 of them, by at most 0.8 eV. The larger ones among them had had about 50 to 65 starts on PET-MAD, where later ones have 112."], "formation_energy_eV": {"reaction": "2 CH4(g) → C2H5* + 1.5 H2(g)", "rev-vdW-DF2": 0.39, "r²SCAN+rVV10": 0.41, "optB88-vdW": 0.39, "RPBE": 1.13, "range": "0.74 eV, 128% of their mean size (0.02 eV without RPBE)", "signs": "agree"}, "in_rev-vdW-DF2": {"bonded": "C to 1 Si; H to 1 Ti", "bonds_to_the_slab_Å": {"C1–Si(s)": [1.92], "H3–Ti(s)": [2.13]}, "own_bonds_Å": {"C1–H2": 1.1, "C1–H3": 1.13, "C1–C4": 1.53, "C4–H5": 1.1, "C4–H6": 1.1, "C4–H7": 1.1}, "bader_charge_e": -0.65, "bader_charges_e": {"C1": -0.67, "H2": 0.03, "H3": -0.07, "C4": 0.03, "H5": 0.01, "H6": 0.0, "H7": 0.0}, "work_function_eV": {"clean": 4.95, "with_it": 4.64}, "d_band_centre_of_the_bonded_atoms_when_clean_eV": 1.01, "largest_move_of_a_slab_atom_Å": 0.18, "poses_and_their_eV_above_it_on_the_structures_mesh": [["C to 1 Si; H to 1 Ti", 0.0], ["C to 1 Si", 0.09]], "structure_Å": "C1 0.00 0.00 1.20; H2 -0.85 0.61 1.54; H3 0.82 0.76 1.04; C4 0.49 -0.94 2.30; H5 1.38 -1.51 1.98; H6 0.76 -0.37 3.21; H7 -0.29 -1.67 2.57; Si(s) -0.62 -0.87 -0.40; Ti(s) 1.14 1.15 -1.03"}, "run_times": ["a search for a fragment's poses with the learned potential PET-MAD (97 atoms): 186 s on 16 vCPUs (Intel Xeon).", "relaxations with a learned potential, and not DFT (97 atoms): 15 s on one shared H100.", "rev-vdW-DF2 relaxation of a slab, 5 runs (90 to 97 atoms): 52 to 99 s each on 16 vCPUs (AMD EPYC, Intel Xeon).", "rev-vdW-DF2 single point on a slab, with a search for lower electronic states, 3 runs (90 to 97 atoms): 31 to 283 s each on 16 vCPUs (AMD EPYC, Intel Xeon).", "r²SCAN+rVV10 single point on a slab, with a search for lower electronic states, 2 runs (90 to 97 atoms): 119 to 300 s each on 16 vCPUs (AMD EPYC, Intel Xeon).", "optB88-vdW single point on a slab, with a search for lower electronic states, 2 runs (90 to 97 atoms): 33 to 206 s each on 16 vCPUs (AMD EPYC, Intel Xeon).", "RPBE single point on a slab, with a search for lower electronic states, 2 runs (90 to 97 atoms): 40 to 44 s each on 16 vCPUs (AMD EPYC).", "rev-vdW-DF2 force constants of an adsorbate by finite differences in the DFT code, 2 runs (97 atoms): 278 to 612 s each on 16 vCPUs (AMD EPYC, Intel Xeon)."]}